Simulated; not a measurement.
{"formula": "Mg2InGa9", "space_group": "P4/mmm", "property": "plasma frequency and Fermi velocity", "method": {"name": "r²SCAN", "program": "The DFT code and BoltzTraP2 26.3.1", "known_error": "In our tests on 28 metals, its plasma frequencies missed the measured ones by 13% in the median and were mostly too high, most of all in the magnets Fe and FeSn, at 1.7 and 2.6 times the measured."}, "notes": ["BoltzTraP2 interpolated the bands from 1496 irreducible k-points. The sums over the Fermi surface are at 300 K, without spin–orbit coupling. The plasma frequency is Drude's, unscreened. All electrons are taken to have one mean free path λ, which isn't calculated. Correlations that make electrons heavier are left out."], "values": {"plasma_frequency_eV": 8.65, "rms_fermi_velocity_1e5_m_per_s": 12.3, "resistivity_times_mean_free_path_1e-16_ohm_m2": 8.58, "lowest_plasma_frequency_eV": 7.99, "highest_plasma_frequency_eV": 8.97, "resistivity_times_mean_free_path_along_best_axis_1e-16_ohm_m2": 7.97, "resistivity_times_mean_free_path_along_worst_axis_1e-16_ohm_m2": 10.1}, "structure": {"cell": {"a": 4.17, "c": 12.847}, "sites": [["Mg", "2g", 0, 0, 0.3399], ["In", "1a", 0, 0, 0], ["Ga", "1c", 0.5, 0.5, 0], ["Ga", "2e", 0, 0.5, 0.5], ["Ga", "2h", 0.5, 0.5, 0.3395], ["Ga", "4i", 0, 0.5, 0.1776]], "relaxed_in": "r²SCAN", "starting_structure": "a calculated one from the Alexandria database"}, "ground_state": {"method": "r²SCAN", "program": "dft", "energy_above_hull_meV_per_atom": 104, "magnetic_order": "none"}, "notes_on_the_results": {"notes": ["The plasma frequency is 8.97 eV in the ab plane and 7.99 along c, with a root mean square of 8.65. On their own k-mesh, these sums have 0.35 states per eV and atom at the Fermi level.", "The resistivity times λ is 7.97 × 10⁻¹⁶ Ω m² in the ab plane and 10.1 along c, with a harmonic mean of 8.58."]}, "run_times": {"this_property": ["r²SCAN single point with band energies (12 atoms, 196 k-points, bands at 45 k-points): 19 s on 4 vCPUs (AMD EPYC).", "r²SCAN single point with band energies, 8 runs (12 atoms, 196 k-points): from 9 s (bands at 105 k-points) to 42 s (bands at 1,496 k-points) on 16 vCPUs (AMD EPYC), summing to 2.8 min.", "BoltzTraP2, band interpolation and Boltzmann transport, 5 runs (12 atoms): from 18 s (10 bands, 105 irreducible k-points) to 40 s (10 bands, 1,496 irreducible k-points) on 4 vCPUs (AMD EPYC), summing to 1.9 min.", "Together these used 53 vCPU-minutes."]}}